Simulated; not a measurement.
{"step": "CoO(Cp)* → Co(Cp)* + O*", "abbreviations": {"Cp": "cyclopentadienyl, C5H5"}, "face": "Co(0001)", "about": "Part of a network of reactions for the thermal atomic layer deposition of Co on itself. The slab was cut from the crystal at rev-vdW-DF2's lattice (a = 2.478, c = 4.003 Å), and is 6.0 Å thick, with its lowest 50% of atoms held. It's a magnet in rev-vdW-DF2, with up to 1.7 μB on an atom, and the learned potentials that proposed its structures take no spin. In rev-vdW-DF2's tests of this slab with Cl, CO and an adatom, a finer k-mesh than the energies' moved an energy of adsorption by up to 0.02 eV (1.2%), a wider cell (where the site was the same) by 0.01 eV (0.7%), and more held layers by 0.02 eV (0.9%), where the percentages are of those energies' mean size. r²SCAN+rVV10 makes the clean slab a stronger magnet than rev-vdW-DF2 does (1.80 μB an atom against 1.67), and can stand apart on it: counted from CH₄ and H₂, it puts a C atom 0.67 eV higher, against at most 0.13 on the pure metals without spin.", "method": "Plane-wave PAW DFT in our DFT code. rev-vdW-DF2 made the structures and vibrations, from starts that learned potentials proposed, and r²SCAN+rVV10, optB88-vdW and RPBE are single points on those structures. optB88-vdW is close kin to rev-vdW-DF2, so their agreement shows little, and RPBE has no dispersion, so it binds large fragments too weakly. A star marks what is adsorbed. Each fragment is alone in its cell on a clean face, where a film that grows is crowded and rough. Energies are electronic, with no zero-point energy unless they say so. The slab is Co64, with its lowest 32 atoms held, in a cell of 0.85 nm² by 22.5 Å, with a dipole correction. Its k-mesh is 2×2 shifted for structures and 3×3 shifted for energies, which are extrapolated from a Gaussian smearing of 0.2 eV. Each energy had a search for lower electronic states. rev-vdW-DF2's also tested for a magnet, and the other methods have spin only where it found one. Wavenumbers are with the slab held still, so by the reduced mass the stretch of a bond to one of its atoms is too low, by up to about half where that atom is much the lighter. Reactants and products are each at their lowest found, and apart, from runs that aren't among those timed here. Atoms count as bonded within 1.22 times the sum of their covalent radii plus 0.1 Å, and hollows of different stacking aren't told apart.", "search": "The learned potential PET-MAD began 18 scans and 40 guesses with the bonds half made, and refined the lowest, which it also tried at 24 other places. Another learned potential climbed from 32 copies of the lowest tops. A second search began from a low pose of CoO(Cp)* that DFT had relaxed. DFT tried 6 of the lowest paths, and a lower one may exist. Moves between sites and conformers are taken to be faster than the step. One calculator jumped between all these structures, which is the likely cause of any warning on its trajectory's energy.", "known_errors": ["Against 15 barriers of small molecules on Ru, Rh, Ir and NiAl, derived from measurements (three are those of functionals that match molecular beams, one of them RPBE), the mean absolute error was 0.41 eV (46% of the mean size) in rev-vdW-DF2, 0.50 (55%) in r²SCAN+rVV10, 0.35 (39%) in optB88-vdW and 0.16 (18%) in RPBE. On average rev-vdW-DF2 put the 7 from the gas 0.56 eV (77%) too low, the 5 splittings on the surface 0.29 eV (31%) too low and the 3 recombinations 0.28 eV (22%) too high. In rev-vdW-DF2, 29 differences between them of over 0.2 eV (0.87 on average) were 58% off, and 86% had the right sign. So rev-vdW-DF2 missed our pass mark (0.2 eV and 25%, with differences under 50% off and 85% right in sign). RPBE met it. Trends between faces are barely tested. No measured case had a halogen, a precursor or a large ligand, or was on Mo or a silicide.", "In all 26 whole reactions that were checked against tabulated enthalpies (of metal halides, carbonyls and RuO₄), all four methods put the way from the gaseous precursor to the film too far uphill, by a mean 1.6 to 1.9 eV a molecule (47% to 57% of the mean size). Their spread doesn't show this error, and how it's shared among the steps is unknown.", "A random 162 steps were searched again on PET-MAD alone, about three times as hard and from another seed. In rev-vdW-DF2 its top was over 0.1 eV lower (about 14% of a typical barrier) in 24, and that much higher in 11. Only 10 of the lower ones were converged saddles that lead to the products, and those were at most 0.5 eV lower.", "As a test of the program alone, VASP made r²SCAN+rVV10 single points on the same structures for 1099 steps of smaller fragments without spin. Its barriers differed from our DFT code's by a mean 0.004 eV (0.6% of their mean size), and by at most 0.03."], "outcome": "The top is a saddle that was converged on DFT's forces, with a negative curvature along its mode. DFT relaxations from its two sides gave the structures before and after it. Those could stop at 0.05 eV/Å, so either may be a shelf and no true minimum.", "top_above_the_reactants_eV": {"rev-vdW-DF2": 0.45, "r²SCAN+rVV10": 0.55, "optB88-vdW": 0.43, "RPBE": 0.46, "range": "0.12 eV, 25% of their mean size (0.12 eV without RPBE)"}, "reaction_energy_eV": {"rev-vdW-DF2": 0.03, "r²SCAN+rVV10": 0.08, "optB88-vdW": 0.01, "RPBE": -0.02, "range": "0.10 eV, of values near zero (0.07 eV without RPBE)", "signs": "too near zero to tell"}, "rates": {"about": "By transition-state theory, at kT/h over the highest in free energy of the top and the two sides, with no tunnelling, diffusion or count of equivalent paths. Where two fragments meet, a constant is per site, and is to be multiplied by both coverages. The adsorbate's atoms vibrate harmonically on a rigid slab, with imaginary modes and those under 50 cm⁻¹ raised to that, which understates the entropy of what is loosely bound.", "°C": [200, 300, 400], "forward": {"rev-vdW-DF2_zero_point_change_to_the_top_eV": -0.04, "rev-vdW-DF2_prefactor_over_the_top_at_300_°C_per_s": "7.7e+12", "log10_rate_constant_per_s": {"rev-vdW-DF2": [8.4, 9.2, 9.8], "r²SCAN+rVV10": [7.3, 8.3, 9.1], "optB88-vdW": [8.6, 9.4, 9.9], "RPBE": [8.3, 9.1, 9.7], "range": [1.3, 1.1, 0.8], "range_without_RPBE": [1.3, 1.1, 0.8]}}, "backward": {"rev-vdW-DF2_zero_point_change_to_the_top_eV": -0.02, "rev-vdW-DF2_prefactor_over_the_top_at_300_°C_per_s": "2.9e+12", "log10_rate_constant_per_s": {"rev-vdW-DF2": [8.1, 8.9, 9.5], "r²SCAN+rVV10": [7.5, 8.4, 9.0], "optB88-vdW": [8.1, 8.9, 9.4], "RPBE": [7.4, 8.3, 8.9], "range": [0.7, 0.6, 0.6], "range_without_RPBE": [0.6, 0.5, 0.5]}}}, "in_rev-vdW-DF2": {"apart": {"CoO(Cp)*": "Co to 3 Co; O to 3 Co", "Co(Cp)*": "Co to 3 Co", "O*": "O to 3 Co"}, "along_the_path": {"before": {"eV_against_the_top_on_the_structures_mesh": -0.45, "parting_Co1–O12_Å": 1.82, "bonded": "Co to 3 Co; O to 3 Co"}, "top": {"eV_against_the_top_on_the_structures_mesh": 0.0, "parting_Co1–O12_Å": 2.48, "bonded": "Co to 3 Co; O to 3 Co"}, "after": {"eV_against_the_top_on_the_structures_mesh": -0.36, "parting_Co1–O12_Å": 3.95, "bonded": "Co to 3 Co; O to 3 Co"}}, "at_the_top": {"bonds_to_the_slab_Å": {"Co1–Co(s)": [2.25, 2.37, 2.42], "O12–Co(s)": [1.85, 1.88, 1.88]}, "own_bonds_Å": {"Co1–C2": 2.1, "Co1–C4": 2.08, "C2–C4": 1.43, "Co1–C6": 2.05, "C4–C6": 1.43, "Co1–C8": 2.07, "C6–C8": 1.44, "Co1–C10": 2.1, "C2–C10": 1.43, "C8–C10": 1.43}, "bader_charge_e": -0.68, "bader_charges_e": {"Co1": 0.4, "C2": -0.08, "C4": -0.1, "C6": -0.1, "C8": -0.1, "C10": -0.09, "O12": -0.95}, "work_function_eV": {"clean": 5.21, "with_it": 4.38}, "d_band_centre_of_the_bonded_atoms_when_clean_eV": -1.39, "moment_of_the_cell_μB": {"clean": 106.89, "with_it": 106.16}, "largest_move_of_a_slab_atom_Å": 0.12, "wavenumbers_cm-1": "127i 38 50 64 112 147 283 303 332 339 361 461 542 552 788 793 799 802 815 875 879 984 995 1035 1041 1101 1243 1322 1327 1397 1405 3125 3134 3141 3146 3155", "structure_Å": "Co1 0.00 0.00 1.83; C2 -0.42 -0.64 3.78; H3 -0.97 -1.55 4.00; C4 0.99 -0.54 3.57; H5 1.71 -1.35 3.64; C6 1.28 0.82 3.21; H7 2.26 1.22 2.98; C8 0.04 1.55 3.20; H9 -0.07 2.60 2.96; C10 -1.01 0.64 3.56; H11 -2.07 0.88 3.60; O12 -1.42 -1.94 1.22; Co(s) -1.49 -0.50 0.05; Co(s) -0.18 1.61 0.03; Co(s) 1.17 -0.57 -0.01; Co(s) -0.12 -2.70 0.10; Co(s) -2.69 -2.72 0.08"}}, "doubts": ["Some of these results are doubtful; see the notes after them."], "notes_on_the_results": {"doubts": ["The top changes the cell's moment by -0.7 μB in rev-vdW-DF2, but by +2.4 in r²SCAN+rVV10, so their magnetic states may differ."]}, "run_times": ["a search for a fragment's poses with the learned potential PET-MAD (76 atoms): 868 s on 16 vCPUs (AMD EPYC).", "a search for a step's saddles with the learned potential PET-MAD, 2 runs (76 atoms): 427 to 872 s each on 16 vCPUs (AMD EPYC, Intel Xeon).", "rev-vdW-DF2 search for a saddle and its ends in our DFT code, with the learned potential PET-MAD choosing the steps, 3 runs (76 atoms): 816 to 4,213 s each on 16 vCPUs (AMD EPYC, Intel Xeon).", "rev-vdW-DF2 relaxation of a slab in our DFT code (64 atoms): 82 s on 16 vCPUs (Intel Xeon).", "rev-vdW-DF2 single point on a slab in our DFT code, with a search for lower electronic states, 3 runs (64 to 76 atoms): 138 to 294 s each on 16 vCPUs (AMD EPYC, Intel Xeon).", "r²SCAN+rVV10 single point on a slab in our DFT code, with a search for lower electronic states, 2 runs (64 to 76 atoms): 241 to 735 s each on 16 vCPUs (AMD EPYC).", "optB88-vdW single point on a slab in our DFT code, with a search for lower electronic states, 2 runs (64 to 76 atoms): 277 to 528 s each on 16 vCPUs (Intel Xeon).", "RPBE single point on a slab in our DFT code, with a search for lower electronic states, 2 runs (64 to 76 atoms): 124 to 386 s each on 16 vCPUs (AMD EPYC).", "searches for saddles and their ends with a learned potential, and not DFT (76 atoms): 22 s on one shared H100.", "rev-vdW-DF2 force constants of an adsorbate by finite differences in our DFT code, 2 runs (76 atoms): 808 to 3,104 s each on 16 vCPUs (AMD EPYC, Intel Xeon)."]}